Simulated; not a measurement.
{"film": "hydrogenated amorphous silicon carbide (SiC:H) with 42% H", "gas": "H₂O", "bond": "Si–Si", "reaction": "Si–Si + H₂O → Si–OH + H–Si", "method": "Plane-wave PAW DFT in VASP 6.6.1, at Γ, in fixed periodic cells with one molecule and no spin. The learned potential PET-MAD, with D3(BJ), proposed paths from each bond's roomiest sides, chose the bonds that DFT repeats, and chose the optimiser's steps. r²SCAN+rVV10 converged every minimum and saddle on its own forces at 400 eV, and relaxed down both sides of each saddle. Vibrations, and the energies that an outcome or a doubt quotes, are also at those settings. The other energies are single points at those structures, at 600 eV and with harder PAW datasets for most non-metals, in r²SCAN+rVV10, r²SCAN, rev-vdW-DF2 and PBE0-D3(BJ), of which the last three may prefer other structures. The top and the products were also tried as a triplet and with opposed spins, in r²SCAN+rVV10.", "cells": "The film is modelled by 5 periodic cells, with no surface, which were chosen from 12 for a low energy and a wide gap. Each was built from chosen groups, with no dangling bond, by Wooten, Winer and Weaire's bond switching on our own rough springs, at a chosen 1.95 g/cm³, so its chemistry is assumed, and a deposited film has more defects. The learned potential PET-MAD-S 1.6 then relaxed each, with or without a brief anneal, and kept whichever of 70 or more local disturbances lowered it, and r²SCAN+rVV10 relaxed it to zero stress. This record uses 5 of them, with their atoms relaxed again in VASP.", "atoms_in_a_cell": {"Si": 40, "C": 44, "H": 60}, "check_against_measurements": "These reactions missed our check against the literature, which is thin, and covers only H₂O and H₂ at Si–O, Ge–O, Si–Si and Si–N. With zero-point energies, r²SCAN+rVV10's lowest energies of reaction were 0.5 to 1.6 eV under four measured enthalpies, in silica, a sodium silicate and amorphous silicon, with one sign right. That mean error of 1.1 eV, or 530% of their size, misses both our first mark of 35% and the looser 0.3 eV that replaced it. Looking afterwards, we found each measured value between our lowest and typical ones, so these quickly made cells' most strained bonds are probably weaker than those that such measurements see. Only two of three measured orders were right, as H₂ came out harder to free from silicon than from its nitride. Two barriers met their mark of 25% on average, which says little: H₂'s release from silicon was 36% too high, and SiO₂'s typical barrier for H₂O matched a value that a model only extrapolates from the growth of cracks.", "known_errors": "In 14 such reactions of small molecules, all four functionals put the top too low against CCSD(T), by 0.16 to 0.23 eV on average (12 to 18%). So their agreement doesn't bound the error, and a rate may be 10³ to 10⁴ times too high at 25 °C, though tunnelling would raise the true one. Their energies of reaction were 0.03 to 0.05 eV off (4 to 8%). At 26 bonds in films, none of them a sulphide or selenide, our second DFT code agreed in r²SCAN+rVV10 to about 0.01 eV (1 to 2%). So did a 2×2×2 mesh, but for In₂O₃ and silicon's Si–Si, where it was 0.05 to 0.08 eV higher (3 to 13%). The search can miss the molecule's lowest pose near a bond, which leaves a barrier too low. The rest is by the learned potential. In a cell twice as wide, tops moved by 0.05 eV on average (3%) and products by 0.08 eV (13%), mostly down. The choice of random bonds leaves a typical value unsure by about 0.2 eV (11% of a top, and 27% of an energy of reaction), and a lowest value depends on these cells' few most strained bonds. In eight cases of silicon's compounds with no metal, a search with twice the effort moved no lowest or median top or energy of reaction by over 0.07 eV (7% of their mean size).", "definitions": "The molecule H–Y splits across one of the film's bonds M–X, to give M–Y and X–H. Here M is Si, X is Si, and Y is the molecule's O. Energies over the free gas include the strain of making room in a cell of fixed volume, which a surface would spare, and which can outweigh the bonds' own energies in a dense film or for a large molecule. The molecule reacts alone, inside the film. A second molecule, a surface, a charge or a radical can lower the barrier greatly. Other reactions, as where H goes to an atom that isn't bonded to M, weren't searched, and may be easier or end lower. These products too may lie lower once they have moved further apart. The top is the path's highest saddle, and the barrier counts from the lowest minimum found before it, which is usually the intact molecule near the bond or bound to M. Its way through the film to that minimum isn't included, and may be the slower step. The potential also proposed other forms of the molecule and of the products near the path's two ends, and the ways between those and the path weren't followed. The energy of reaction is that of the products' lowest form found. Where the film relaxed lower once the gas was taken away, energies count from that. Rates are for one bond, by harmonic transition-state theory, with no tunnelling or back reaction. Only the molecule, M, X and X's own H vibrate, none more softly than 60 cm⁻¹. A prefactor goes with the barrier as given, and so holds the zero-point term. The rate at 1 bar is the rate once there times the chance that a molecule is there, in equilibrium with an ideal gas, and free energies have each gas at 1 bar. The film needn't last at these temperatures.", "search": "The cells have 40 such bonds, counting each from both ends. The potential searched 40 at random. At the random ones it found a saddle at 19, products that didn't last at 11, no path at 5 and other bonds reacting too or instead at 5. Those counts aren't DFT's.", "summary_eV": {"the lowest top over the free gas": {"r²SCAN+rVV10": 1.27, "r²SCAN": 1.47, "rev-vdW-DF2": 1.3, "PBE0-D3(BJ)": 1.42}, "the barrier at the bond with the lowest top": {"r²SCAN+rVV10": 1.7, "r²SCAN": 1.71, "rev-vdW-DF2": 1.69, "PBE0-D3(BJ)": 1.79}, "the lowest energy of reaction": {"r²SCAN+rVV10": -1.6, "r²SCAN": -1.4, "rev-vdW-DF2": -1.27, "PBE0-D3(BJ)": -1.42}, "a typical top over the free gas": {"r²SCAN+rVV10": 2.53, "r²SCAN": 2.75, "rev-vdW-DF2": 2.52, "PBE0-D3(BJ)": 2.68, "note": "It's over 3 bonds. The potential found a path of this reaction's own at only 19 of 40 random bonds."}, "a typical barrier": {"r²SCAN+rVV10": 2.81, "r²SCAN": 2.82, "rev-vdW-DF2": 2.7, "PBE0-D3(BJ)": 2.92, "note": "It's over 3 bonds. The potential found a path of this reaction's own at only 19 of 40 random bonds."}, "a typical energy of reaction": {"r²SCAN+rVV10": 0.05, "r²SCAN": 0.24, "rev-vdW-DF2": 0.26, "PBE0-D3(BJ)": 0.15, "note": "It's over 3 bonds. The potential found a path of this reaction's own at only 19 of 40 random bonds."}}, "methods_agree_on": {"the sign of the lowest energy of reaction": true, "the sign of a typical energy of reaction": true, "the order of the bonds' tops": true, "the order of their energies of reaction": true}, "bonds": [{"cell": 1, "atoms_M_and_X": [6, 4], "chosen_for": "being typical", "outcome": "The path has one saddle.", "over_the_free_gas_and_the_bare_film_eV": {"before the top": {"r²SCAN+rVV10": -0.52, "r²SCAN": -0.29, "rev-vdW-DF2": -0.43, "PBE0-D3(BJ)": -0.45}, "top": {"r²SCAN+rVV10": 2.71, "r²SCAN": 2.93, "rev-vdW-DF2": 2.78, "PBE0-D3(BJ)": 2.8}, "products": {"r²SCAN+rVV10": 0.14, "r²SCAN": 0.32, "rev-vdW-DF2": 0.37, "PBE0-D3(BJ)": 0.19}}, "barrier_eV": {"r²SCAN+rVV10": 3.23, "r²SCAN": 3.22, "rev-vdW-DF2": 3.21, "PBE0-D3(BJ)": 3.24}, "r²SCAN+rVV10": {"zero-point_energies_to_add_eV": {"before the top": 0.07, "top": 0.01, "products": 0.06}, "top's_imaginary_wavenumber_with_the_rest_of_the_film_held_per_cm": 427, "bare_film": {"M's_neighbours_Å": "H 1.48, C 1.95, Si 2.33, Si 2.40", "X's_neighbours_Å": "C 1.86, C 1.86, C 1.91, Si 2.40", "angles_at_X_from_M_degrees": [89, 111, 119], "distances_Å": {"M–X": 2.4}, "Bader_charges": {"M": 1.09, "X": 2.21}, "gap_at_Γ_eV": {"r²SCAN+rVV10": 3.16, "PBE0-D3(BJ)": 4.57}}, "before the top": {"distances_Å": {"M–X": 2.4, "M–Y": 4.49, "Y–H": 0.97, "X–H": 4.66}, "Bader_charges": {"M": 1.04, "X": 2.19, "Y": -1.26, "H": 0.6}, "Y's_neighbours_Å": "H 0.97, H 0.97", "gap_at_Γ_eV": {"r²SCAN+rVV10": 3.17, "PBE0-D3(BJ)": 4.58}}, "top": {"distances_Å": {"M–X": 3.15, "M–Y": 1.77, "Y–H": 1.06, "X–H": 2.39}, "Bader_charges": {"M": 1.56, "X": 1.8, "Y": -1.42, "H": 0.59}, "gap_at_Γ_eV": {"r²SCAN+rVV10": 1.91, "PBE0-D3(BJ)": 3.23}}, "products": {"distances_Å": {"M–X": 3.42, "M–Y": 1.66, "Y–H": 2.31, "X–H": 1.49}, "Bader_charges": {"M": 1.93, "X": 2.74, "Y": -1.45, "H": -0.7}, "Y's_neighbours_Å": "H 0.97, Si 1.66", "gap_at_Γ_eV": {"r²SCAN+rVV10": 3.12, "PBE0-D3(BJ)": 4.55}}, "atoms_about_M_at_the_top_Å": "Si(M) 0.00 0.00 0.00; H 1.31 -0.69 0.19; O(Y) -0.19 0.19 1.75; C -1.16 -1.11 -0.93; Si 1.27 1.35 -1.24; H(H) -0.61 1.16 1.88; H 0.63 0.04 2.27; H 1.08 -2.11 0.77; Si -0.26 -1.08 -2.60; C 1.44 -0.08 -2.54; Si(X) -2.13 2.28 0.42; H -1.57 -1.05 2.56; C -2.61 1.60 -1.27; H -0.44 2.12 3.03; H 1.42 1.19 3.29; C -1.84 -2.11 2.64; Si -0.82 3.30 2.10; Si 0.03 4.13 -0.47; C -3.48 1.85 1.66; C -1.65 4.11 0.39; H -3.15 2.13 2.67; Si -4.03 2.83 -1.65", "rates": {"25 °C": {"log10_prefactor_per_s": 12.8, "log10_rate_once_there_per_s": -41.8, "log10_rate_at_1_bar_per_s": -41.8, "its_range_over_the_methods": [-44.6, -41.8], "free_energy_of_reaction_eV": 0.66}, "400 °C": {"log10_prefactor_per_s": 12.0, "log10_rate_once_there_per_s": -12.2, "log10_rate_at_1_bar_per_s": -15.5, "its_range_over_the_methods": [-17.2, -15.5], "free_energy_of_reaction_eV": 1.31}, "900 °C": {"log10_prefactor_per_s": 11.7, "log10_rate_once_there_per_s": -2.2, "log10_rate_at_1_bar_per_s": -6.8, "its_range_over_the_methods": [-7.7, -6.8], "free_energy_of_reaction_eV": 2.14}}}}, {"cell": 1, "atoms_M_and_X": [31, 8], "chosen_for": "being typical", "outcome": "The path has 2 saddles. The barrier counts from another minimum of the molecule's, which lies 0.60 eV under the path's start.", "over_the_free_gas_and_the_bare_film_eV": {"before the top": {"r²SCAN+rVV10": -0.02, "r²SCAN": 0.16, "rev-vdW-DF2": 0.08, "PBE0-D3(BJ)": -0.03}, "top": {"r²SCAN+rVV10": 2.56, "r²SCAN": 2.79, "rev-vdW-DF2": 2.49, "PBE0-D3(BJ)": 2.79}, "products": {"r²SCAN+rVV10": -0.3, "r²SCAN": -0.1, "rev-vdW-DF2": -0.06, "PBE0-D3(BJ)": -0.15}}, "barrier_eV": {"r²SCAN+rVV10": 2.58, "r²SCAN": 2.62, "rev-vdW-DF2": 2.42, "PBE0-D3(BJ)": 2.82}, "r²SCAN+rVV10": {"zero-point_energies_to_add_eV": {"before the top": 0.06, "top": -0.04, "products": 0.07}, "top's_imaginary_wavenumber_with_the_rest_of_the_film_held_per_cm": 1293, "each_step's_start,_saddle_and_end_over_the_path's_start,_at_the_search's_settings,_eV": [[0.0, 1.4, 0.88], [0.88, 1.95, -0.86]], "bare_film": {"M's_neighbours_Å": "C 1.88, C 1.91, C 1.96, Si 2.41", "X's_neighbours_Å": "C 1.85, C 1.89, C 1.89, Si 2.41", "angles_at_X_from_M_degrees": [100, 104, 118], "distances_Å": {"M–X": 2.41}, "Bader_charges": {"M": 2.09, "X": 1.99}, "gap_at_Γ_eV": {"r²SCAN+rVV10": 3.16, "PBE0-D3(BJ)": 4.57}}, "before the top": {"distances_Å": {"M–X": 2.42, "M–Y": 4.57, "Y–H": 0.97, "X–H": 6.25}, "Bader_charges": {"M": 2.09, "X": 2.03, "Y": -1.27, "H": 0.62}, "Y's_neighbours_Å": "H 0.97, H 0.98", "gap_at_Γ_eV": {"r²SCAN+rVV10": 3.14, "PBE0-D3(BJ)": 4.55}}, "top": {"distances_Å": {"M–X": 2.86, "M–Y": 1.7, "Y–H": 2.75, "X–H": 1.94}, "Bader_charges": {"M": 2.58, "X": 2.02, "Y": -1.43, "H": -0.06}, "gap_at_Γ_eV": {"r²SCAN+rVV10": 2.15, "PBE0-D3(BJ)": 3.44}}, "products": {"distances_Å": {"M–X": 3.32, "M–Y": 1.68, "Y–H": 3.66, "X–H": 1.48}, "Bader_charges": {"M": 2.81, "X": 2.73, "Y": -1.43, "H": -0.68}, "Y's_neighbours_Å": "H 0.96, Si 1.68", "gap_at_Γ_eV": {"r²SCAN+rVV10": 3.23, "PBE0-D3(BJ)": 4.65}}, "atoms_about_M_at_the_top_Å": "Si(M) 0.00 0.00 0.00; O(Y) -1.05 0.12 1.33; C -1.28 0.96 -1.10; C -0.11 -1.87 -0.65; H(H) 0.71 1.86 0.14; C 1.54 0.08 1.31; H -1.95 0.40 1.10; H -1.53 1.85 -0.50; H -2.23 0.44 -1.18; H 1.61 -0.85 1.90; Si(X) 1.82 1.68 -1.44; H -0.11 -1.91 2.19; Si 0.91 1.38 2.42; Si 0.18 -2.75 1.01; H 1.91 -1.01 -2.06; H -2.76 -1.04 -0.63; C 0.57 2.90 1.18; H -2.06 -1.97 1.45; Si -0.79 1.69 -2.70; Si 3.27 0.52 0.72; H -0.16 0.95 3.34; C 0.58 2.91 -2.12; C 3.07 2.21 -0.19; H -3.56 1.06 1.15; Si 0.15 3.88 -0.57; H 3.19 -0.07 -2.46; C 2.95 0.94 -2.81; Si 2.36 3.57 0.80; H -2.79 0.06 3.59; Si 1.80 0.92 -4.28", "rates": {"25 °C": {"log10_prefactor_per_s": 13.6, "log10_rate_once_there_per_s": -30.1, "log10_rate_at_1_bar_per_s": -37.4, "its_range_over_the_methods": [-41.4, -36.3], "free_energy_of_reaction_eV": 0.24}, "400 °C": {"log10_prefactor_per_s": 12.4, "log10_rate_once_there_per_s": -7.0, "log10_rate_at_1_bar_per_s": -14.0, "its_range_over_the_methods": [-15.7, -13.5], "free_energy_of_reaction_eV": 0.89}, "900 °C": {"log10_prefactor_per_s": 12.0, "log10_rate_once_there_per_s": 0.9, "log10_rate_at_1_bar_per_s": -5.8, "its_range_over_the_methods": [-6.7, -5.5], "free_energy_of_reaction_eV": 1.71}}}}, {"cell": 2, "atoms_M_and_X": [40, 8], "chosen_for": "low products", "outcome": "The path has one saddle. The barrier counts from another minimum of the molecule's, which lies 0.24 eV under the path's start.", "over_the_free_gas_and_the_bare_film_eV": {"before the top": {"r²SCAN+rVV10": -0.29, "r²SCAN": -0.07, "rev-vdW-DF2": -0.16, "PBE0-D3(BJ)": -0.21}, "top": {"r²SCAN+rVV10": 1.62, "r²SCAN": 1.85, "rev-vdW-DF2": 1.67, "PBE0-D3(BJ)": 1.74}, "products": {"r²SCAN+rVV10": -1.6, "r²SCAN": -1.4, "rev-vdW-DF2": -1.27, "PBE0-D3(BJ)": -1.42}}, "barrier_eV": {"r²SCAN+rVV10": 1.91, "r²SCAN": 1.92, "rev-vdW-DF2": 1.83, "PBE0-D3(BJ)": 1.95}, "r²SCAN+rVV10": {"zero-point_energies_to_add_eV": {"before the top": 0.08, "top": 0.09, "products": 0.06}, "top's_imaginary_wavenumber_with_the_rest_of_the_film_held_per_cm": 77, "bare_film": {"M's_neighbours_Å": "H 1.49, C 1.83, C 1.88, Si 2.49", "X's_neighbours_Å": "C 1.93, C 1.96, C 1.97, Si 2.49", "angles_at_X_from_M_degrees": [98, 107, 135], "distances_Å": {"M–X": 2.49}, "Bader_charges": {"M": 2.13, "X": 1.84}, "gap_at_Γ_eV": {"r²SCAN+rVV10": 3.07, "PBE0-D3(BJ)": 4.47}}, "before the top": {"distances_Å": {"M–X": 2.48, "M–Y": 5.15, "Y–H": 0.97, "X–H": 5.96}, "Bader_charges": {"M": 2.14, "X": 1.84, "Y": -1.24, "H": 0.6}, "Y's_neighbours_Å": "H 0.97, H 0.97", "gap_at_Γ_eV": {"r²SCAN+rVV10": 3.06, "PBE0-D3(BJ)": 4.46}}, "top": {"distances_Å": {"M–X": 2.88, "M–Y": 2.17, "Y–H": 0.97, "X–H": 3.12}, "Bader_charges": {"M": 2.35, "X": 1.65, "Y": -1.31, "H": 0.63}, "gap_at_Γ_eV": {"r²SCAN+rVV10": 2.84, "PBE0-D3(BJ)": 4.19}}, "products": {"distances_Å": {"M–X": 3.91, "M–Y": 1.66, "Y–H": 2.32, "X–H": 1.46}, "Bader_charges": {"M": 2.89, "X": 2.68, "Y": -1.47, "H": -0.67}, "Y's_neighbours_Å": "H 0.97, Si 1.66", "gap_at_Γ_eV": {"r²SCAN+rVV10": 3.16, "PBE0-D3(BJ)": 4.56}}, "atoms_about_M_at_the_top_Å": "Si(M) 0.00 0.00 0.00; H 1.02 -1.01 -0.49; C 0.87 0.40 1.57; C -1.59 -0.97 0.07; O(Y) 0.33 0.39 -2.11; H 1.64 -0.38 1.67; H 1.20 -0.03 -2.20; H(H) 0.47 1.34 -2.28; Si(X) -0.88 2.74 0.16; Si -2.78 0.15 -0.80; H 2.29 1.76 -0.21; Si 1.81 1.94 1.19; H 0.19 -1.76 -2.32; H -1.20 1.84 -2.00; C -2.18 1.42 -2.16; C -0.68 -2.39 -2.49; C 0.70 3.46 1.11; H 2.64 0.78 -2.54; H 1.11 3.14 -2.08; C -2.08 2.89 1.70; H 2.76 -0.97 -2.85; H 1.87 1.92 -3.11; Si -0.50 3.47 2.60; C 1.98 2.93 -2.72; C -2.10 4.01 -0.81; H -0.68 3.79 -3.03; Si -3.11 4.23 0.83", "rates": {"25 °C": {"log10_prefactor_per_s": 11.9, "log10_rate_once_there_per_s": -20.4, "log10_rate_at_1_bar_per_s": -23.8, "its_range_over_the_methods": [-27.7, -23.8], "free_energy_of_reaction_eV": -1.08}, "400 °C": {"log10_prefactor_per_s": 11.9, "log10_rate_once_there_per_s": -2.4, "log10_rate_at_1_bar_per_s": -7.9, "its_range_over_the_methods": [-9.6, -7.9], "free_energy_of_reaction_eV": -0.45}, "900 °C": {"log10_prefactor_per_s": 11.9, "log10_rate_once_there_per_s": 3.7, "log10_rate_at_1_bar_per_s": -2.2, "its_range_over_the_methods": [-3.2, -2.2], "free_energy_of_reaction_eV": 0.35}}}}, {"cell": 3, "atoms_M_and_X": [10, 2], "chosen_for": "a low top", "outcome": "The path has one saddle. The products' lowest form is 0.39 eV under the path's own end.", "over_the_free_gas_and_the_bare_film_eV": {"before the top": {"r²SCAN+rVV10": -0.44, "r²SCAN": -0.25, "rev-vdW-DF2": -0.38, "PBE0-D3(BJ)": -0.37}, "top": {"r²SCAN+rVV10": 1.27, "r²SCAN": 1.47, "rev-vdW-DF2": 1.3, "PBE0-D3(BJ)": 1.42}, "products": {"r²SCAN+rVV10": -0.38, "r²SCAN": -0.2, "rev-vdW-DF2": -0.09, "PBE0-D3(BJ)": -0.39}}, "barrier_eV": {"r²SCAN+rVV10": 1.7, "r²SCAN": 1.71, "rev-vdW-DF2": 1.69, "PBE0-D3(BJ)": 1.79}, "r²SCAN+rVV10": {"zero-point_energies_to_add_eV": {"before the top": 0.04, "top": -0.06, "products": 0.08}, "top's_imaginary_wavenumber_with_the_rest_of_the_film_held_per_cm": 1179, "bare_film": {"M's_neighbours_Å": "C 1.85, C 1.88, C 1.88, Si 2.40", "X's_neighbours_Å": "C 1.89, C 1.89, C 1.98, Si 2.40", "angles_at_X_from_M_degrees": [96, 101, 118], "distances_Å": {"M–X": 2.4}, "Bader_charges": {"M": 2.12, "X": 2.0}, "gap_at_Γ_eV": {"r²SCAN+rVV10": 2.92, "PBE0-D3(BJ)": 4.32}}, "before the top": {"distances_Å": {"M–X": 2.4, "M–Y": 4.24, "Y–H": 0.97, "X–H": 4.6}, "Bader_charges": {"M": 2.08, "X": 2.01, "Y": -1.25, "H": 0.61}, "Y's_neighbours_Å": "H 0.97, H 0.97", "gap_at_Γ_eV": {"r²SCAN+rVV10": 2.92, "PBE0-D3(BJ)": 4.32}}, "top": {"distances_Å": {"M–X": 2.73, "M–Y": 2.04, "Y–H": 1.3, "X–H": 1.77}, "Bader_charges": {"M": 2.68, "X": 2.28, "Y": -1.26, "H": -0.26}, "other_bonds_changed": {"made": {"Si(M)–H(H)": 1}}, "gap_at_Γ_eV": {"r²SCAN+rVV10": 2.97, "PBE0-D3(BJ)": 4.37}}, "products": {"distances_Å": {"M–X": 3.58, "M–Y": 1.67, "Y–H": 4.09, "X–H": 1.49}, "Bader_charges": {"M": 2.92, "X": 2.73, "Y": -1.46, "H": -0.69}, "Y's_neighbours_Å": "H 0.97, Si 1.67", "gap_at_Γ_eV": {"r²SCAN+rVV10": 2.93, "PBE0-D3(BJ)": 4.33}}, "atoms_about_M_at_the_top_Å": "Si(M) 0.00 0.00 0.00; H(H) -0.21 0.32 -1.69; C 0.50 -1.81 -0.11; C 1.04 1.22 0.98; C -1.44 -0.18 1.23; O(Y) 1.07 0.54 -1.65; H 1.45 -1.84 -0.64; H 0.36 1.96 1.42; H 1.78 1.76 0.37; H 1.51 -0.22 -2.08; H -0.70 2.44 -0.85; Si(X) -1.93 -0.03 -1.92; C -3.13 1.15 -0.95; C -2.38 -1.84 -1.89; Si -2.16 2.74 -0.99; H -0.52 1.08 -3.60; C -1.41 0.46 -3.68; H 2.14 -1.84 -2.80; H -2.16 1.10 -4.15", "rates": {"25 °C": {"log10_prefactor_per_s": 12.7, "log10_rate_once_there_per_s": -16.1, "log10_rate_at_1_bar_per_s": -16.2, "its_range_over_the_methods": [-18.7, -16.1], "free_energy_of_reaction_eV": 0.15}, "400 °C": {"log10_prefactor_per_s": 11.4, "log10_rate_once_there_per_s": -1.3, "log10_rate_at_1_bar_per_s": -3.9, "its_range_over_the_methods": [-5.4, -3.9], "free_energy_of_reaction_eV": 0.78}, "900 °C": {"log10_prefactor_per_s": 11.0, "log10_rate_once_there_per_s": 3.7, "log10_rate_at_1_bar_per_s": 0.2, "its_range_over_the_methods": [-0.7, 0.2], "free_energy_of_reaction_eV": 1.59}}}}, {"cell": 5, "atoms_M_and_X": [20, 22], "chosen_for": "a low top", "outcome": "The path has one saddle. The barrier counts from another minimum of the molecule's, which lies 0.08 eV under the path's start. That minimum was found close by in another search, which may not be among these runs.", "over_the_free_gas_and_the_bare_film_eV": {"before the top": {"r²SCAN+rVV10": -0.27, "r²SCAN": -0.08, "rev-vdW-DF2": -0.17, "PBE0-D3(BJ)": -0.23}, "top": {"r²SCAN+rVV10": 1.31, "r²SCAN": 1.53, "rev-vdW-DF2": 1.3, "PBE0-D3(BJ)": 1.48}, "products": {"r²SCAN+rVV10": -0.83, "r²SCAN": -0.65, "rev-vdW-DF2": -0.7, "PBE0-D3(BJ)": -0.62}}, "barrier_eV": {"r²SCAN+rVV10": 1.59, "r²SCAN": 1.61, "rev-vdW-DF2": 1.47, "PBE0-D3(BJ)": 1.71}, "r²SCAN+rVV10": {"zero-point_energies_to_add_eV": {"before the top": 0.07, "top": -0.01, "products": 0.05}, "top's_imaginary_wavenumber_with_the_rest_of_the_film_held_per_cm": 347, "bare_film": {"M's_neighbours_Å": "C 1.86, C 1.88, Si 2.28, Si 2.39", "X's_neighbours_Å": "H 1.49, C 1.83, C 1.91, Si 2.39", "angles_at_X_from_M_degrees": [98, 116, 116], "distances_Å": {"M–X": 2.39}, "Bader_charges": {"M": 1.65, "X": 2.0}, "gap_at_Γ_eV": {"r²SCAN+rVV10": 2.84, "PBE0-D3(BJ)": 4.35}}, "before the top": {"distances_Å": {"M–X": 2.38, "M–Y": 5.43, "Y–H": 0.97, "X–H": 5.94}, "Bader_charges": {"M": 1.59, "X": 2.03, "Y": -1.25, "H": 0.61}, "Y's_neighbours_Å": "H 0.97, H 0.97", "gap_at_Γ_eV": {"r²SCAN+rVV10": 2.81, "PBE0-D3(BJ)": 4.32}}, "top": {"distances_Å": {"M–X": 2.96, "M–Y": 1.89, "Y–H": 1.06, "X–H": 2.06}, "Bader_charges": {"M": 2.01, "X": 1.68, "Y": -1.38, "H": 0.51}, "gap_at_Γ_eV": {"r²SCAN+rVV10": 2.44, "PBE0-D3(BJ)": 3.85}}, "products": {"distances_Å": {"M–X": 3.63, "M–Y": 1.66, "Y–H": 2.37, "X–H": 1.48}, "Bader_charges": {"M": 2.23, "X": 2.72, "Y": -1.43, "H": -0.68}, "Y's_neighbours_Å": "H 0.96, Si 1.66", "gap_at_Γ_eV": {"r²SCAN+rVV10": 2.87, "PBE0-D3(BJ)": 4.37}}, "atoms_about_M_at_the_top_Å": "Si(M) 0.00 0.00 0.00; C 0.48 -0.90 -1.55; O(Y) -0.37 1.75 0.62; C -1.85 -0.42 0.10; H(H) 0.59 2.00 0.24; Si 1.08 -1.22 1.59; H 0.06 -1.91 -1.46; H -0.36 1.78 1.62; H -2.35 0.09 -0.73; H -0.04 -0.47 -2.42; H -2.02 -1.49 -0.04; H -2.34 -0.11 1.02; H -0.38 -2.86 0.30; Si(X) 2.25 1.69 -0.94; H -1.82 2.33 -1.15; Si 2.26 -0.89 -2.17; H 2.01 1.99 1.63; H -0.16 1.85 3.06; H 1.37 1.13 -3.12; C 2.33 0.94 -2.62; H -0.42 3.11 -1.85; H 2.20 3.20 -1.08; H -2.94 2.49 1.36; H -0.58 4.07 0.94; C 4.02 1.36 -0.27; C 2.57 2.91 1.84; H 1.89 3.75 1.71; Si 4.13 2.87 0.79", "rates": {"25 °C": {"log10_prefactor_per_s": 13.2, "log10_rate_once_there_per_s": -13.6, "log10_rate_at_1_bar_per_s": -16.9, "its_range_over_the_methods": [-20.5, -16.7], "free_energy_of_reaction_eV": -0.34}, "400 °C": {"log10_prefactor_per_s": 12.2, "log10_rate_once_there_per_s": 0.3, "log10_rate_at_1_bar_per_s": -4.9, "its_range_over_the_methods": [-6.5, -4.8], "free_energy_of_reaction_eV": 0.27}, "900 °C": {"log10_prefactor_per_s": 11.8, "log10_rate_once_there_per_s": 5.0, "log10_rate_at_1_bar_per_s": -0.7, "its_range_over_the_methods": [-1.6, -0.6], "free_energy_of_reaction_eV": 1.03}}}}, {"cell": 5, "atoms_M_and_X": [24, 5], "chosen_for": "being typical", "outcome": "The path has one saddle. The barrier counts from another minimum of the molecule's, which lies 0.03 eV under the path's start.", "over_the_free_gas_and_the_bare_film_eV": {"before the top": {"r²SCAN+rVV10": -0.27, "r²SCAN": -0.08, "rev-vdW-DF2": -0.17, "PBE0-D3(BJ)": -0.23}, "top": {"r²SCAN+rVV10": 2.33, "r²SCAN": 2.54, "rev-vdW-DF2": 2.3, "PBE0-D3(BJ)": 2.45}, "products": {"r²SCAN+rVV10": 0.3, "r²SCAN": 0.48, "rev-vdW-DF2": 0.48, "PBE0-D3(BJ)": 0.41}}, "barrier_eV": {"r²SCAN+rVV10": 2.61, "r²SCAN": 2.62, "rev-vdW-DF2": 2.48, "PBE0-D3(BJ)": 2.68}, "r²SCAN+rVV10": {"zero-point_energies_to_add_eV": {"before the top": 0.07, "top": -0.05, "products": 0.05}, "top's_imaginary_wavenumber_with_the_rest_of_the_film_held_per_cm": 1162, "bare_film": {"M's_neighbours_Å": "H 1.49, C 1.86, C 1.86, Si 2.31", "X's_neighbours_Å": "C 1.88, C 1.88, Si 2.29, Si 2.31", "angles_at_X_from_M_degrees": [103, 113, 114], "distances_Å": {"M–X": 2.31}, "Bader_charges": {"M": 2.11, "X": 1.54}, "gap_at_Γ_eV": {"r²SCAN+rVV10": 2.84, "PBE0-D3(BJ)": 4.35}}, "before the top": {"distances_Å": {"M–X": 2.31, "M–Y": 3.27, "Y–H": 0.97, "X–H": 5.37}, "Bader_charges": {"M": 2.13, "X": 1.51, "Y": -1.25, "H": 0.61}, "Y's_neighbours_Å": "H 0.97, H 0.97", "gap_at_Γ_eV": {"r²SCAN+rVV10": 2.81, "PBE0-D3(BJ)": 4.32}}, "top": {"distances_Å": {"M–X": 2.61, "M–Y": 1.93, "Y–H": 1.36, "X–H": 1.78}, "Bader_charges": {"M": 2.7, "X": 1.63, "Y": -1.25, "H": -0.38}, "other_bonds_changed": {"made": {"Si(M)–H(H)": 1}}, "gap_at_Γ_eV": {"r²SCAN+rVV10": 2.86, "PBE0-D3(BJ)": 4.36}}, "products": {"distances_Å": {"M–X": 3.3, "M–Y": 1.65, "Y–H": 2.47, "X–H": 1.46}, "Bader_charges": {"M": 2.89, "X": 2.22, "Y": -1.45, "H": -0.69}, "Y's_neighbours_Å": "H 0.97, Si 1.65", "gap_at_Γ_eV": {"r²SCAN+rVV10": 2.81, "PBE0-D3(BJ)": 4.34}}, "atoms_about_M_at_the_top_Å": "Si(M) 0.00 0.00 0.00; H -0.87 -0.65 1.00; H(H) 0.17 1.61 0.38; C -0.25 0.16 -1.83; C 1.30 -1.42 0.00; O(Y) -1.18 1.51 0.22; H -0.69 -0.80 -2.11; H -1.01 0.91 -2.05; H -1.53 1.58 1.12; H 1.90 -1.35 -0.92; Si(X) 1.95 1.69 0.40; H 0.34 -0.05 2.85; Si 0.26 -2.95 -0.22; H 2.46 0.11 -1.81; H -2.93 -0.71 -0.59; H 1.21 1.62 2.76; C 2.16 1.82 2.25; H -0.61 3.46 1.04; H -1.11 2.69 -2.34; C 1.82 3.33 -0.51; Si 4.06 0.82 0.11; Si 0.54 4.28 0.63; H -3.55 1.67 2.02", "rates": {"25 °C": {"log10_prefactor_per_s": 13.9, "log10_rate_once_there_per_s": -30.1, "log10_rate_at_1_bar_per_s": -33.4, "its_range_over_the_methods": [-36.9, -33.0], "free_energy_of_reaction_eV": 0.8}, "400 °C": {"log10_prefactor_per_s": 12.7, "log10_rate_once_there_per_s": -6.8, "log10_rate_at_1_bar_per_s": -12.0, "its_range_over_the_methods": [-13.5, -11.8], "free_energy_of_reaction_eV": 1.41}, "900 °C": {"log10_prefactor_per_s": 12.4, "log10_rate_once_there_per_s": 1.2, "log10_rate_at_1_bar_per_s": -4.5, "its_range_over_the_methods": [-5.4, -4.4], "free_energy_of_reaction_eV": 2.18}}}}], "run_times": ["r²SCAN+rVV10 relaxation of the film alone, in VASP, 5 runs (144 atoms): 176 to 213 s each on 16 vCPUs (AMD EPYC, Intel Xeon).", "a search for the reaction's paths with the learned potential PET-MAD and D3(BJ), 5 runs (147 atoms): 3,557 to 6,511 s each on 8 vCPUs (AMD EPYC, Intel Xeon).", "r²SCAN+rVV10 search for the saddle and its two sides, in VASP, with the learned potential PET-MAD choosing the steps, 6 runs (147 atoms): 2,011 to 3,780 s each on 16 vCPUs (AMD EPYC, Intel Xeon).", "r²SCAN+rVV10 relaxation of the products, in VASP, with the learned potential PET-MAD choosing the steps, 6 runs (147 atoms): 129 to 405 s each on 16 vCPUs (AMD EPYC, Intel Xeon).", "single points in r²SCAN+rVV10, then rev-vdW-DF2, then r²SCAN, then PBE0-D3(BJ), in VASP, 22 runs (3 to 147 atoms): 158 to 1,438 s each on 16 vCPUs (AMD EPYC, Intel Xeon).", "r²SCAN+rVV10 vibrations of the reacting atoms, by finite differences, in VASP, 24 runs (144 to 147 atoms): 484 to 2,036 s each on 16 vCPUs (AMD EPYC, Intel Xeon).", "r²SCAN+rVV10 single points with no spin, opposed spins and as a triplet, in VASP, 12 runs (147 atoms): 327 to 886 s each on 16 vCPUs (AMD EPYC, Intel Xeon).", "r²SCAN+rVV10 relaxation of the film once the gas is taken out, in VASP, with the learned potential PET-MAD choosing the steps, 6 runs (144 atoms): 144 to 373 s each on 16 vCPUs (AMD EPYC, Intel Xeon).", "r²SCAN+rVV10 relaxation and vibrations of the free gas, in VASP (3 atoms): 507 s on 16 vCPUs (Intel Xeon)."]}